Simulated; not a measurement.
{"series": "Ions by the loss of Br from AuBrₙ, in the gas", "what_changes": "the number of Br ligands, n", "about": "These values are gathered from the members' own records, and the series may have further members that aren't given here. A pair of members is compared in the methods that have both. The methods disagree on it if two put it in opposite orders, each by more than any stated margin, and it's otherwise too close to tell if one is within that margin. Signs are counted likewise. A percentage is null where the mean size is within the margin. Agreement between methods doesn't show that they're right.", "quantities": [{"quantity": "the threshold at 0 K of dissociative attachment, with the electron on what is lost, in eV", "methods_and_checks": ["A threshold is the least energy that an electron has to bring for the parts at rest, with no barrier or resonance calculated, and a negative one means that the step gives out energy. Single points in PySCF, in a triple-zeta basis with diffuse functions (quadruple zeta for CCSD(T)), on ωB97X-D3(BJ) structures, with a shared spin–orbit shift and, unless the value is vertical, zero-point energy. A member may never have been made. Each ion has the lowest form that any start reached. Other isomers weren't searched for, and may lie lower. Thresholds of attachment aren't checked against measurements."], "members": [{"member": "e⁻ + AuBr → Au + Br⁻", "ωB97M-V": -0.68, "PBE0-D3(BJ)": -0.66, "r²SCAN-D4": -0.58, "B2GP-PLYP-D3(BJ)": -0.68, "CCSD(T)": -0.69}, {"member": "e⁻ + AuBr2 → AuBr + Br⁻", "note": "The spin–orbit shift, which is only rough for a transition metal's ions, is 0.32 eV for this value.", "ωB97M-V": -1.3, "PBE0-D3(BJ)": -0.92, "r²SCAN-D4": -0.64, "B2GP-PLYP-D3(BJ)": -1.04, "CCSD(T)": -1.22}, {"member": "e⁻ + AuBr3 → AuBr2 + Br⁻", "ωB97M-V": -2.39, "PBE0-D3(BJ)": -2.37, "r²SCAN-D4": -2.37, "B2GP-PLYP-D3(BJ)": -2.28, "CCSD(T)": -2.33}], "agreement": {"margin": 0.05, "all methods": {"on_each_member's_sign": {"agree": 3, "disagree": 0}, "on_each_pair's_order": {"agree": 3, "disagree": 0}}, "PBE0-D3(BJ) against ωB97M-V": {"on_each_member's_sign": {"agree": 3, "disagree": 0}, "on_each_pair's_order": {"agree": 3, "disagree": 0}, "mean_difference": 0.14, "mean_absolute_difference_as_percent_of_the_mean_size": 9.6, "mean_absolute_difference_in_changes_between_members_as_percent_of_their_mean_size": 21.1}, "r²SCAN-D4 against ωB97M-V": {"on_each_member's_sign": {"agree": 3, "disagree": 0}, "on_each_pair's_order": {"agree": 3, "disagree": 0}, "mean_difference": 0.26, "mean_absolute_difference_as_percent_of_the_mean_size": 17.8, "mean_absolute_difference_in_changes_between_members_as_percent_of_their_mean_size": 37.4}, "B2GP-PLYP-D3(BJ) against ωB97M-V": {"on_each_member's_sign": {"agree": 3, "disagree": 0}, "on_each_pair's_order": {"agree": 3, "disagree": 0}, "mean_difference": 0.123, "mean_absolute_difference_as_percent_of_the_mean_size": 8.5, "mean_absolute_difference_in_changes_between_members_as_percent_of_their_mean_size": 15.2}, "CCSD(T) against ωB97M-V": {"on_each_member's_sign": {"agree": 3, "disagree": 0}, "on_each_pair's_order": {"agree": 3, "disagree": 0}, "mean_difference": 0.0433, "mean_absolute_difference_as_percent_of_the_mean_size": 3.4, "mean_absolute_difference_in_changes_between_members_as_percent_of_their_mean_size": 5.3}}}, {"quantity": "the threshold at 0 K of dissociative ionisation, in eV", "methods_and_checks": ["A threshold is the least energy that an electron has to bring for the parts at rest, with no barrier or resonance calculated, and a negative one means that the step gives out energy. Single points in PySCF, in a triple-zeta basis with diffuse functions (quadruple zeta for CCSD(T)), on ωB97X-D3(BJ) structures, with a shared spin–orbit shift and, unless the value is vertical, zero-point energy. A member may never have been made. Each ion has the lowest form that any start reached. Other isomers weren't searched for, and may lie lower. The check that follows covers only the members that are marked as within it. On 16 measured thresholds of dissociative ionisation (of halomethanes, three hydrides and three carbonyls), ωB97M-V is off by a mean of 0.25 eV (2.1%), which passes the limit of 3% that was set beforehand, as do its trends."], "members": [{"member": "e⁻ + AuBr → Au⁺ + Br + 2 e⁻", "ωB97M-V": 11.45, "PBE0-D3(BJ)": 11.88, "r²SCAN-D4": 12.34, "B2GP-PLYP-D3(BJ)": 11.79, "CCSD(T)": 11.73}, {"member": "e⁻ + AuBr2 → AuBr⁺ + Br + 2 e⁻", "ωB97M-V": 11.6, "PBE0-D3(BJ)": 12.08, "r²SCAN-D4": 12.46, "B2GP-PLYP-D3(BJ)": 12.0, "CCSD(T)": 11.86}, {"member": "e⁻ + AuBr3 → AuBr2⁺ (rearranged) + Br + 2 e⁻", "note": "AuBr2⁺ has 1 stretched or broken Au–Br bond (3.65 Å) and 1 new Br–Br contact at a bonding distance (2.28 Å). So this value isn't comparable with an intact ion's. The methods disagree on the spin of AuBr2⁺: the triplet is lower in r²SCAN-D4, by up to 0.63 eV. The relaxed AuBr2⁺ is taken as the singlet in every method.", "ωB97M-V": 10.74, "PBE0-D3(BJ)": 11.17, "r²SCAN-D4": 11.72, "B2GP-PLYP-D3(BJ)": 11.21, "CCSD(T)": 11.05}], "agreement": {"margin": 0.05, "all methods": {"on_each_member's_sign": {"agree": 3, "disagree": 0}, "on_each_pair's_order": {"agree": 3, "disagree": 0}}, "PBE0-D3(BJ) against ωB97M-V": {"on_each_member's_sign": {"agree": 3, "disagree": 0}, "on_each_pair's_order": {"agree": 3, "disagree": 0}, "mean_difference": 0.447, "mean_absolute_difference_as_percent_of_the_mean_size": 4.0, "mean_absolute_difference_in_changes_between_members_as_percent_of_their_mean_size": 5.8}, "r²SCAN-D4 against ωB97M-V": {"on_each_member's_sign": {"agree": 3, "disagree": 0}, "on_each_pair's_order": {"agree": 3, "disagree": 0}, "mean_difference": 0.91, "mean_absolute_difference_as_percent_of_the_mean_size": 8.1, "mean_absolute_difference_in_changes_between_members_as_percent_of_their_mean_size": 14.0}, "B2GP-PLYP-D3(BJ) against ωB97M-V": {"on_each_member's_sign": {"agree": 3, "disagree": 0}, "on_each_pair's_order": {"agree": 3, "disagree": 0}, "mean_difference": 0.403, "mean_absolute_difference_as_percent_of_the_mean_size": 3.6, "mean_absolute_difference_in_changes_between_members_as_percent_of_their_mean_size": 15.1}, "CCSD(T) against ωB97M-V": {"on_each_member's_sign": {"agree": 3, "disagree": 0}, "on_each_pair's_order": {"agree": 3, "disagree": 0}, "mean_difference": 0.283, "mean_absolute_difference_as_percent_of_the_mean_size": 2.5, "mean_absolute_difference_in_changes_between_members_as_percent_of_their_mean_size": 5.8}}}, {"quantity": "the threshold at 0 K of dissociative attachment, with the electron on what remains, in eV", "methods_and_checks": ["A threshold is the least energy that an electron has to bring for the parts at rest, with no barrier or resonance calculated, and a negative one means that the step gives out energy. Single points in PySCF, in a triple-zeta basis with diffuse functions (quadruple zeta for CCSD(T)), on ωB97X-D3(BJ) structures, with a shared spin–orbit shift and, unless the value is vertical, zero-point energy. A member may never have been made. Each ion has the lowest form that any start reached. Other isomers weren't searched for, and may lie lower. Thresholds of attachment aren't checked against measurements."], "members": [{"member": "e⁻ + AuBr → Au⁻ + Br", "note": "ωB97M-V is 0.39 eV from CCSD(T) for this value, so the main value is unsure. The spin–orbit shift, which is only rough for a transition metal's ions, is 0.13 eV for this value.", "ωB97M-V": 0.68, "PBE0-D3(BJ)": 0.55, "r²SCAN-D4": 0.48, "B2GP-PLYP-D3(BJ)": 0.41, "CCSD(T)": 0.29}, {"member": "e⁻ + AuBr2 → AuBr⁻ + Br", "ωB97M-V": -0.09, "PBE0-D3(BJ)": 0.23, "r²SCAN-D4": 0.42, "B2GP-PLYP-D3(BJ)": 0.08, "CCSD(T)": -0.11}, {"member": "e⁻ + AuBr3 → AuBr2⁻ + Br", "ωB97M-V": -3.59, "PBE0-D3(BJ)": -3.2, "r²SCAN-D4": -2.94, "B2GP-PLYP-D3(BJ)": -3.32, "CCSD(T)": -3.5}], "agreement": {"margin": 0.05, "all methods": {"on_each_member's_sign": {"agree": 2, "disagree": 1}, "on_each_pair's_order": {"agree": 3, "disagree": 0}}, "PBE0-D3(BJ) against ωB97M-V": {"on_each_member's_sign": {"agree": 2, "disagree": 1}, "on_each_pair's_order": {"agree": 3, "disagree": 0}, "mean_difference": 0.193, "mean_absolute_difference_as_percent_of_the_mean_size": 19.3, "mean_absolute_difference_in_changes_between_members_as_percent_of_their_mean_size": 12.2}, "r²SCAN-D4 against ωB97M-V": {"on_each_member's_sign": {"agree": 2, "disagree": 1}, "on_each_pair's_order": {"agree": 3, "disagree": 0}, "mean_difference": 0.32, "mean_absolute_difference_as_percent_of_the_mean_size": 31.2, "mean_absolute_difference_in_changes_between_members_as_percent_of_their_mean_size": 19.9}, "B2GP-PLYP-D3(BJ) against ωB97M-V": {"on_each_member's_sign": {"agree": 2, "disagree": 1}, "on_each_pair's_order": {"agree": 3, "disagree": 0}, "mean_difference": 0.0567, "mean_absolute_difference_as_percent_of_the_mean_size": 16.3, "mean_absolute_difference_in_changes_between_members_as_percent_of_their_mean_size": 12.6}, "CCSD(T) against ωB97M-V": {"on_each_member's_sign": {"agree": 3, "disagree": 0}, "on_each_pair's_order": {"agree": 3, "disagree": 0}, "mean_difference": -0.107, "mean_absolute_difference_as_percent_of_the_mean_size": 11.5, "mean_absolute_difference_in_changes_between_members_as_percent_of_their_mean_size": 11.2}}}]}